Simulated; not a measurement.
{"formula": "TbMn6Ge6", "space_group": "P6/mmm", "property": "Bader charges", "method": {"name": "r²SCAN, with Bader's analysis of the density", "program": "our DFT code", "known_error": "In our tests on ten compounds of lanthanides with 4f in the core, our DFT code's charge on the lanthanide was 0.03 to 0.08 e higher than VASP's, and no other element's differed by more."}, "notes": ["Sites are numbered by element in the order of the structure's list, and are given only where an element's atoms differ by 0.05 e or more.", "A Bader charge is not an oxidation state: in a salt it's usually smaller, and in an alloy it also counts how the atoms share the space.", "Our own script averages the atoms' charges, and gives any maximum of the density on a bond between two like atoms of a non-metal or metalloid to those atoms.", "Electrons between the atoms, as in an electride, count as an atom's unless the density has a maximum there.", "The remaining notes are on the crystal's structure and ground state.", "Tb is calculated as trivalent, with its 4f electrons held in the core, so their moment and levels are left out. Its PAW file is pslibrary's, regenerated with an added f projector that was set by agreement with VASP.", "r²SCAN can give a metal moments that are too large, or that the real one lacks, and can choose the wrong order."], "values": {"mean_charges_e": {"Tb": 1.49, "Mn": 0.27, "Ge": -0.51}, "charges_of_unlike_sites_e": {"Ge1": -0.8, "Ge2": -0.3, "Ge3": -0.44}, "mean_basin_volumes_Å3": {"Tb": 15.3, "Mn": 11.8, "Ge": 17.3}}, "structure": {"cell": {"a": 5.185, "c": 8.147}, "sites": [["Tb", "1a", 0, 0, 0], ["Mn", "6i", 0.5, 0, 0.2517], ["Ge", "2c", "1/3", "2/3", 0], ["Ge", "2d", "1/3", "2/3", 0.5], ["Ge", "2e", 0, 0, 0.3448]], "relaxed_in": "r²SCAN", "starting_structure": "a calculated one from the Materials Project"}, "ground_state": {"method": "r²SCAN", "program": "our DFT code", "energy_above_hull_meV_per_atom": 38, "magnetic_order_without_4f_moments": "antiferromagnetic"}, "run_times": {"this_property": ["Our DFT code, r²SCAN single point with Bader charges (26 atoms, 300 k-points, spin-polarised): 53 s on 16 vCPUs (AMD EPYC)."]}}